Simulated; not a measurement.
{"formula": "CsRb2LaBr6", "space_group": "P2_1/c", "property": "electric field gradients and quadrupole couplings", "method": {"name": "r²SCAN+rVV10", "program": "dft", "known_error": "In our tests on 74 crystals, 83 quadrupole couplings of various elements lay typically 10% from the measured ones, and within 25% four times in five, though small ones can be far off."}, "notes": ["The gradients are for atoms at rest. Vzz is the tensor's principal value of largest size. A coupling is the size of eQVzz/h, for the isotope's tabulated quadrupole moment Q (Stone, IAEA, INDC(NDS)-0833, 2021). A site's number counts its element's sites in the structure's order.", "The remaining notes are on the crystal's structure and ground state.", "The gap of a halide in r²SCAN+rVV10 is typically 25 to 35% too narrow, by our tests."], "caution": "Some of these results are doubtful; see the notes after them.", "structure": {"cell": {"a": 8.086, "b": 8.982, "c": 13.276, "beta": 121.57}, "sites": [["Cs", "2a", 0, 0, 0], ["Rb", "4e", 0.1995, 0.086, 0.7369], ["La", "2d", 0.5, 0, 0.5], ["Br", "4e", 0.1497, 0.1634, 0.447], ["Br", "4e", 0.2565, 0.7301, 0.4034], ["Br", "4e", 0.4326, 0.0862, 0.2682]], "relaxed_in": "r²SCAN+rVV10", "starting_structure": "a calculated one from the Alexandria database"}, "values": {"sites": {"Cs": {"Vzz_1e21_V_per_m2": 5.0, "asymmetry": 0.85, "isotope": "133Cs", "quadrupole_coupling_size_MHz": 0.414, "highest_NQR_line_MHz": 0.082}, "Rb": {"Vzz_1e21_V_per_m2": 2.64, "asymmetry": 0.54, "isotope": "87Rb", "quadrupole_coupling_size_MHz": 8.51, "highest_NQR_line_MHz": 4.45}, "La": {"Vzz_1e21_V_per_m2": 2.58, "asymmetry": 0.48, "isotope": "139La", "quadrupole_coupling_size_MHz": 12.8, "highest_NQR_line_MHz": 2.69}, "Br1": {"Vzz_1e21_V_per_m2": 3.65, "asymmetry": 0.81, "Vzz_axis": "towards a neighbouring La", "isotope": "79Br", "quadrupole_coupling_size_MHz": 27.2, "highest_NQR_line_MHz": 15.0}, "Br2": {"Vzz_1e21_V_per_m2": 6.49, "asymmetry": 0.63, "Vzz_axis": "towards a neighbouring La", "isotope": "79Br", "quadrupole_coupling_size_MHz": 48.4, "highest_NQR_line_MHz": 25.8}, "Br3": {"Vzz_1e21_V_per_m2": 3.91, "asymmetry": 0.93, "Vzz_axis": "towards a neighbouring La", "isotope": "79Br", "quadrupole_coupling_size_MHz": 29.2, "highest_NQR_line_MHz": 16.6}}}, "ground_state": {"method": "r²SCAN+rVV10", "program": "dft", "energy_above_hull_meV_per_atom": 59, "magnetic_order": "none"}, "notes_on_the_results": {"notes": ["By Löwdin's projections, Br1's p orbital along the axis of Vzz holds 1.77 electrons, and the two across it 1.87 each on average; Br2's p orbital along the axis of Vzz holds 1.78 electrons, and the two across it 1.88 each on average; Br3's p orbital along the axis of Vzz holds 1.78 electrons, and the two across it 1.87 each on average. These counts move charge from anions to cations, so they compare only between sites with like neighbours, and to about 0.03 electron. In our tests an imbalance of under 0.2 electron followed the gradient poorly.", "Where the asymmetry is near 1, Vzz's sign and axis say little."]}, "run_times": {"this_property": ["r²SCAN+rVV10 single point with electric field gradients (20 atoms, 54 k-points): 39 s on 16 vCPUs (Intel Xeon).", "r²SCAN+rVV10 single point (20 atoms, 54 k-points): 24 s on 16 vCPUs (Intel Xeon).", "Together these used 17 vCPU-minutes."]}}